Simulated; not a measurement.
{"formula": "LiMo2O4", "space_group": "C2/c", "property": "magnetic ground state among collinear orders", "method": {"name": "r²SCAN+U (U = 2.7 eV on Mo)", "program": "our DFT code", "known_error": "On oxides and halides with a U in our tests, it told rightly whether a magnet has a net moment or is an antiferromagnet in 158 of 184, missed measured ordered moments by 0.3 μB on average, and gave an order to 10 of 11 that really have none. Its competing phases and elements may have used any of our builds. Put on one zero, their energies agreed within 0.13 meV per atom in nine of ten, but about one magnetic run in fifty ended in another state."}, "notes": ["The moments are spins alone, and a site's is that within a sphere whose radius is about 0.4 of its atom's shortest bond. That holds only a third to three quarters of a 4d or 5d ion's spin.", "A label such as Mo2 counts that element's sites, in the structure's order.", "In r²SCAN+U, our DFT code puts Mo₂O₃, of which our lists have no measured sample, 0.2 eV per Mo below a mixture of Mo and MoO₂, with the metal at its fitted energy. VASP, whose U acts on other orbitals, puts it 0.1 eV above. So the energy of a reaction in which trivalent Mo changes its valence is unsure by a few tenths of an eV per Mo, which can bear on the energy above the hull.", "The gap in r²SCAN+U may be too narrow, but a U on Mo or W can also open a gap in a crystal that is really a metal."], "caution": "Some of these results are doubtful; see the notes after them.", "structure": {"cell": {"a": 8.701, "b": 8.674, "c": 6.09, "beta": 133.53}, "sites": [["Li", "4e", 0, 0.381, 0.25], ["Mo", "4a", 0, 0, 0], ["Mo", "4c", 0.25, 0.25, 0], ["O", "8f", -0.0062, 0.2458, 0.5221], ["O", "8f", 0.2354, 0.0169, 0.9814]], "relaxed_in": "r²SCAN+U (U = 2.7 eV on Mo)", "starting_structure": "a calculated one from the Materials Project"}, "values": {"magnetic_order": "antiferromagnetic", "kind_of_order_is_decided_in_this_method": true, "net_moment_μB_per_formula_unit": 0.0, "site_moments_μB": {"Mo2": [1.14, -1.14], "Mo1": [1.68, -1.68], "O1": [0.07, -0.07, 0.0]}, "list_of_orders": [{"order": "spins opposed in all of the Mo1–Mo1 pairs at 3.05 Å and none of the Mo1–Mo2 pairs at 3.07 Å", "energy_meV_per_magnetic_atom": -135}, {"order": "the ground state's order (spins opposed in all of the Mo1–Mo1 pairs at 3.05 Å and half of the Mo1–Mo2 pairs at 3.07 Å)", "energy_meV_per_magnetic_atom": -122}, {"order": "spins opposed in all of the Mo1–Mo1 pairs at 3.05 Å and all of the Mo1–Mo2 pairs at 3.07 Å", "energy_meV_per_magnetic_atom": -87}, {"order": "parallel spins", "energy_meV_per_magnetic_atom": 0}]}, "ground_state": {"method": "r²SCAN+U", "program": "our DFT code", "energy_above_hull_meV_per_atom": 33}, "notes_on_the_results": {"notes": ["By their coarse meshes of k-points, the list's energies can be several meV off.", "The crystal's structure is within 0.1 Å of space group Imma.", "Another structure of this formula, one built by analogy with a form of LiCr₂O₄, in space group Pnma, lies 19 meV per atom below the crystal.", "Spins are opposed in all of the Mo1–Mo1 pairs at 3.05 Å and in half of the Mo1–Mo2 pairs at 3.07 Å. The spins form (1 0 −1) layers 1.5 Å apart, two up and two down.", "This is the lowest state found from 22 collinear starts. The list's distances and energies, per Mo, are from rougher runs with fewer k-points, on one structure close to the final one. With the two compared states relaxed and with the full k-points, this state lies 104 meV per Mo below parallel spins. The order that is lowest in the list ends 2.3 meV per Mo above this one. The list leaves out further states, from −71 up.", "In its magnetic order, a distortion shifts atoms by up to 0.05 Å, which is averaged out in the structure that is given.", "The electrons with a U may settle in several states, and this is the lowest that a search found in this cell.", "A U works against bonds between atoms of Mo or W, and favours moments in their place. In our tests the U stretched the Mo–Mo pairs of four halides 0.6 to 0.7 Å beyond their measured lengths, which r²SCAN alone missed by 0.2 to 0.3. It stretched two other crystals' by 0.2, and left several as they were. In this crystal, atoms of Mo or W have moments, and their polyhedra share edges or faces. Not all such neighbours really bond. But if these do, their moments, their couplings and the gap may be false, and a form with shorter bonds may be more stable. An oxide may also seem much more stable than it is: of 36 with such moments, the U lowered the energy above the hull in 28, and by over 100 meV per atom in 11."]}}